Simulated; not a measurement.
{"formula": "LaScPd2Ge2", "space_group": "P-3m1", "property": "electric field gradients and quadrupole couplings", "method": {"name": "r²SCAN", "program": "our DFT code", "known_error": "In our tests on 74 crystals, 83 quadrupole couplings of various elements lay typically 10% from the measured ones, and within 25% four times in five, though small ones can be far off."}, "notes": ["The gradients are for atoms at rest. Vzz is the tensor's principal value of largest size. A coupling is the size of eQVzz/h, for the isotope's tabulated quadrupole moment Q (Stone, IAEA, INDC(NDS)-0833, 2021).", "The gradient at Pd is what is left of large parts that cancel. In our repeats of gradients over 0.3 × 10²¹ V/m² that passed our other checks, our DFT code's and VASP's sizes differed by over a quarter at 3 of 36 sites of Pd and 12 of 55 of Pt."], "caution": "Some of these results are doubtful; see the notes after them.", "structure": {"cell": {"a": 4.389, "c": 7.171}, "sites": [["La", "1a", 0, 0, 0], ["Sc", "1b", 0, 0, 0.5], ["Pd", "2d", "1/3", "2/3", 0.3214], ["Ge", "2d", "1/3", "2/3", 0.7154]], "relaxed_in": "r²SCAN", "starting_structure": "a guess, made by putting other elements into another crystal's structure, and relaxing or resizing it with learned potentials"}, "values": {"sites": {"La": {"Vzz_1e21_V_per_m2": -2.89, "asymmetry": 0.0, "isotope": "139La", "quadrupole_coupling_size_MHz": 14.4, "highest_NQR_line_MHz": 3.08}, "Sc": {"Vzz_1e21_V_per_m2": 2.25, "asymmetry": 0.0, "Vzz_axis": "along c", "isotope": "45Sc", "quadrupole_coupling_size_MHz": 12.0, "highest_NQR_line_MHz": 2.57}, "Pd": {"Vzz_1e21_V_per_m2": 8.28, "asymmetry": 0.0, "isotope": "105Pd", "quadrupole_coupling_size_MHz": 132, "highest_NQR_line_MHz": 39.6}, "Ge": {"Vzz_1e21_V_per_m2": 7.67, "asymmetry": 0.0, "isotope": "73Ge", "quadrupole_coupling_size_MHz": 36.3, "highest_NQR_line_MHz": 6.06}}}, "ground_state": {"method": "r²SCAN", "program": "our DFT code", "energy_above_hull_meV_per_atom": 0, "magnetic_order": "none"}, "notes_on_the_results": {"notes": ["At La, Pd and Ge, a coarser mesh of k-points may change the gradient by up to a quarter, or by 0.04 × 10²¹ V/m² where it is small."]}, "run_times": {"this_property": ["Our DFT code, r²SCAN single point with electric field gradients (6 atoms, 3,600 k-points): 13 s on 16 vCPUs (AMD EPYC).", "Our DFT code, r²SCAN single point with electric field gradients (6 atoms, 1,944 k-points): 24 s on 4 vCPUs (AMD EPYC).", "Together these used 5.1 vCPU-minutes."]}}